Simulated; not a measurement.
{"formula": "Ca2Pd3AgSb4", "space_group": "P-4m2", "property": "Bader charges", "method": {"name": "r²SCAN, with Bader's analysis of the density", "program": "our DFT code", "known_error": "In our tests on over 100 crystals, our DFT code's and VASP's mean charges of an element differed by 0.01 e in the median, and by about 0.3 e at most, in perchlorates, where our DFT code's match a calculation with all the electrons."}, "notes": ["Sites are numbered by element in the order of the structure's list, and are given only where an element's atoms differ by 0.05 e or more.", "A Bader charge is not an oxidation state: in a salt it's usually smaller, and in an alloy it also counts how the atoms share the space.", "Our own script averages the atoms' charges, and gives any maximum of the density on a bond between two like atoms of a non-metal or metalloid to those atoms.", "Electrons between the atoms, as in an electride, count as an atom's unless the density has a maximum there.", "The values leave out spin–orbit coupling."], "structure": {"cell": {"a": 4.535, "c": 11.232}, "sites": [["Ca", "2g", 0, 0.5, 0.2392], ["Pd", "1a", 0, 0, 0], ["Pd", "2g", 0, 0.5, 0.6299], ["Ag", "1b", 0.5, 0.5, 0], ["Sb", "1c", 0.5, 0.5, 0.5], ["Sb", "1d", 0, 0, 0.5], ["Sb", "2g", 0, 0.5, 0.861]], "relaxed_in": "r²SCAN", "starting_structure": "a calculated one from the Alexandria database"}, "values": {"mean_charges_e": {"Ca": 1.47, "Pd": -0.71, "Ag": -0.22, "Sb": -0.15}, "charges_of_unlike_sites_e": {"Pd1": -0.56, "Pd2": -0.79, "Sb1": 0.08, "Sb2": 0.08, "Sb3": -0.37}, "mean_basin_volumes_Å3": {"Ca": 15.5, "Pd": 23.3, "Ag": 21.1, "Sb": 27.3}}, "ground_state": {"method": "r²SCAN", "program": "our DFT code", "energy_above_hull_meV_per_atom": 53, "magnetic_order": "none"}, "run_times": {"this_property": ["Our DFT code, r²SCAN single point with Bader charges (10 atoms, 384 k-points): 47 s on 4 vCPUs (AMD EPYC)."]}}